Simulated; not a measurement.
{"formula": "CdSnVF6", "space_group": "P-31c", "property": "refractive index and optical absorption", "method": {"name": "r²SCAN+U by independent particles, moved to HSE06's gap, without excitons, local fields, phonons or spin–orbit coupling", "program": "dft", "known_error": "We have no test on magnets, and in our tests on 54 other crystals with direct gaps over 1.2 eV, it missed the refractive index measured below the gap by 3% on average."}, "notes": ["In a magnet one shift for all transitions is crude, and those within an ion's own shell, which colour many such crystals, are missing.", "HSE06 can hold up moments and open a false gap in a compound that is really a metal, as many with one d electron or a mixed valence are.", "The onsets share the error of HSE06's gap. In our tests on 44 magnetic insulators of 3d metals, HSE06 missed the measured gap, mostly an edge of absorption, by 0.7 eV on average, and was usually too wide.", "The remaining notes are on the crystal's structure and ground state.", "In our tests on five chlorides and bromides, the gap in r²SCAN with a U was up to 1.5 eV too narrow. We have tested no fluoride, whose gap may be several eV too narrow.", "r²SCAN+U can choose the wrong magnetic order, or give one to a crystal that really has none."], "caution": "The crystal's structure or ground state is in some doubt; see the notes after the results.", "values": {"refractive_index_at_long_wavelengths": 1.7, "electronic_permittivity": 2.88, "refractive_index_at_589_nm": 1.75, "refractive_index_at_589_nm_by_polarisation": {"across c": 1.76, "along c": 1.73}, "birefringence_at_long_wavelengths": 0.018, "birefringence_at_589_nm": 0.027, "abbe_number": null, "onset_of_direct_absorption_at_1_per_μm_eV": 2.55, "onset_above_band_gap_eV": 0.39, "onset_of_direct_absorption_at_10_per_μm_eV": 5.04, "direct_absorption_at_589_nm_per_μm": 0, "efficiency_of_an_ideal_solar_cell_0.5_μm_thick_by_direct_absorption_percent": 9.3}, "structure": {"cell": {"a": 5.711, "c": 9.774}, "sites": [["Cd", "2c", "1/3", "2/3", 0.25], ["Sn", "2b", 0, 0, 0], ["V", "2d", "2/3", "1/3", 0.25], ["F", "12i", 0.0193, 0.3606, 0.6361]], "relaxed_in": "r²SCAN+U (U = 1 eV on V)", "starting_structure": "a calculated one from the Alexandria database"}, "ground_state": {"method": "r²SCAN+U", "program": "dft", "energy_above_hull_meV_per_atom": 100, "magnetic_order": "ferromagnetic", "kind_of_order_is_decided_in_this_method": false}, "notes_on_the_results": {"notes": ["Every transition is moved up by 0.93 eV, which makes the least direct gap 2.23 eV, as in HSE06. The band gap in HSE06 is 2.16 eV, and without phonons nothing is absorbed between the two.", "The transition across r²SCAN+U's least direct gap, at Γ, is weak: its Kane energy 2|p|²/m is 0.01 eV, as a mean over polarisations (0.02 across c and 0.00 along c). That is summed over the 3 transitions within about 0.03 eV of the lowest. The first transition at that point whose mean Kane energy is 1 eV or more lies 2.40 eV higher.", "Direct absorption that is under 1 per μm, but can still matter in a thick piece, begins at the least direct gap of 2.23 eV.", "Some polarisation reaches 1 per μm at 2.53 eV, and at 2.72 eV all of them do, a spread of 0.19 eV. By axis, it is first reached at 2.53 eV across c and 2.72 eV along c.", "Up to 9 eV, the mean ε₂, smoothed by 0.1 eV, has peaks of 0.39 at 2.9 eV, 2.9 at 5.5 eV and 2.7 at 7.0 eV.", "The mean index rises by 0.0823 from 656 to 486 nm, for an Abbe number of 9.1, which doesn't count, since the crystal absorbs at or near those wavelengths.", "Sunlight (AM1.5G) offers 11.4 mA/cm² above the band gap of 2.16 eV, of which a film 500 nm thick on a mirror, with no reflection at its front, absorbs 5.5 by direct transitions. With only the radiative loss of a perfect absorber with that gap, a film's efficiency would be 9.3%.", "The remaining notes are on the crystal's structure and ground state.", "The magnetic order is undecided, since the lowest states are too close to rank with confidence."]}, "run_times": {"this_property": ["HSE06 single point with band energies (18 atoms, 48 k-points, bands at 3 k-points, spin-polarised): 83 s on 16 vCPUs (Intel Xeon).", "r²SCAN+U single point with independent-particle optics (18 atoms, 196 k-points, 160 bands, k·p interpolation between the k-points, spin-polarised): 49 s on 16 vCPUs (Intel Xeon).", "r²SCAN+U single point with independent-particle optics (18 atoms, 196 k-points, 1 k-point for the optics, 34 empty bands, spin-polarised): 27 s on 16 vCPUs (Intel Xeon).", "Together these used 42 vCPU-minutes."]}}